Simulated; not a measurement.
{"formula": "FeRh4Zn3", "space_group": "Pmmm", "property": "electric field gradients and quadrupole couplings", "method": {"name": "r²SCAN", "program": "dft", "known_error": "In our tests on 74 crystals, none a known magnet or with a U, 83 quadrupole couplings lay typically 10% from the measured ones, but small ones can be far off, and in four salts with nearly degenerate d orbitals Fe's Mössbauer splittings were mostly 1.6 to 3 times too large."}, "notes": ["The gradients are for atoms at rest. Vzz is the tensor's principal value of largest size. A coupling is the size of eQVzz/h, for the isotope's tabulated quadrupole moment Q (Stone, IAEA, INDC(NDS)-0833, 2021). A site's number counts its element's sites in the structure's order.", "The gradients are those of the magnetic state, whose order, uneven filling of the orbitals or slight distortion can give a site a gradient or an asymmetry that the structure's symmetry forbids. Where it makes a site's atoms differ, the largest is given. An NQR line leaves out the hyperfine field of that order, which would split it.", "The remaining notes are on the crystal's structure and ground state.", "r²SCAN puts the magnetic metals Cr, Fe and Co too low in energy beside many of their compounds, so one that has been made can seem unstable, most of all where that element is among its competing phases.", "r²SCAN can give a metal moments that are too large, or that the real one lacks, and can choose the wrong order."], "caution": "Some of these results are doubtful; see the notes after them.", "values": {"sites": {"Fe": {"Vzz_1e21_V_per_m2": 1.47, "asymmetry": 0.17}, "Rh1": {"Vzz_1e21_V_per_m2": -1.71, "asymmetry": 0.46}, "Rh2": {"Vzz_1e21_V_per_m2": 1.03, "asymmetry": 0.56}, "Rh3": {"Vzz_1e21_V_per_m2": -1.76, "asymmetry": 0.75}, "Zn1": {"Vzz_1e21_V_per_m2": -0.98, "asymmetry": 0.68, "Vzz_axis": "along b", "isotope": "67Zn", "quadrupole_coupling_size_MHz": 2.9, "highest_NQR_line_MHz": 0.807}, "Zn2": {"Vzz_1e21_V_per_m2": -0.22, "asymmetry": 0.45, "Vzz_axis": "along c", "isotope": "67Zn", "quadrupole_coupling_size_MHz": 0.655, "highest_NQR_line_MHz": 0.189}}}, "structure": {"cell": {"a": 3, "b": 4.219, "c": 8.419}, "sites": [["Fe", "1a", 0, 0, 0], ["Rh", "1f", 0.5, 0.5, 0], ["Rh", "1h", 0.5, 0.5, 0.5], ["Rh", "2s", 0.5, 0, 0.2453], ["Zn", "1c", 0, 0, 0.5], ["Zn", "2r", 0, 0.5, 0.2507]], "relaxed_in": "r²SCAN", "starting_structure": "a calculated one from the Alexandria database"}, "ground_state": {"method": "r²SCAN", "program": "dft", "energy_above_hull_meV_per_atom": 13, "magnetic_order": "antiferromagnetic"}, "notes_on_the_results": {"notes": ["At Zn2, a coarser mesh of k-points changes the gradient by 5%.", "At Fe, Rh1, Rh2 and Rh3, a coarser mesh of k-points may change the gradient by up to a quarter, or by 0.04 × 10²¹ V/m² where it is small."]}, "run_times": {"this_property": ["r²SCAN single point with electric field gradients, 2 runs (16 atoms, spin-polarised): 54 s (432 k-points) and 65 s (864 k-points) on 16 vCPUs (AMD EPYC)."]}}